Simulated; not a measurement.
{"formula": "Sr3CaSn12", "space_group": "P4/mmm", "property": "Mössbauer parameters", "of": {"nucleus": "119Sn"}, "method": {"name": "r²SCAN", "program": "dft", "known_error": "In our tests its isomer shifts missed 27 measured ones by 0.12 mm/s on average, and its splittings were typically a quarter off, and too large for tin(II)."}, "notes": ["The parameters are for atoms at rest. Velocities are for the γ ray of 23.87 keV. The splitting has the sign of eQVzz, for the excited level's tabulated quadrupole moment Q of −132 mb (Stone, IAEA, INDC(NDS)-0833, 2021). A site's number counts its element's sites in the structure's order.", "The isomer shift is against CaSnO₃ or SnO₂, from the density at the nucleus by a straight line that is fitted to the measured shifts of 27 sites. How well it ranks similar crystals hasn't been tested.", "Spin–orbit coupling is left out, which can move the gradients at and beside Sn. In our tests it moved some heavy elements' by next to nothing, and Bi's in Bi₂Se₃ by over half.", "The remaining notes are on the crystal's structure and ground state.", "r²SCAN puts grey tin, the reference for Sn, about 0.1 eV per atom too far below white tin, the metal (against the real difference in Mehl et al., arXiv:2010.07168). So a metal's formation energy can be about 0.1 eV too high for each Sn atom, as our fit to measured intermetallics also finds, with a wide scatter. That changes its energy above the hull only where elemental Sn is a competing phase."], "structure": {"cell": {"a": 4.817, "c": 19.297}, "sites": [["Sr", "1a", 0, 0, 0], ["Sr", "2g", 0, 0, 0.2528], ["Ca", "1b", 0, 0, 0.5], ["Sn", "1c", 0.5, 0.5, 0], ["Sn", "1d", 0.5, 0.5, 0.5], ["Sn", "2h", 0.5, 0.5, 0.2524], ["Sn", "4i", 0, 0.5, 0.1264], ["Sn", "4i", 0, 0.5, 0.3794]], "relaxed_in": "r²SCAN", "starting_structure": "a calculated one from the Alexandria database"}, "values": {"sites": {"Sn1": {"isomer_shift_mm_per_s": 2.61, "quadrupole_splitting_mm_per_s": -1.19, "Vzz_1e21_V_per_m2": 14.4, "asymmetry": 0, "Vzz_axis": "along c"}, "Sn2": {"isomer_shift_mm_per_s": 2.59, "quadrupole_splitting_mm_per_s": -0.87, "Vzz_1e21_V_per_m2": 10.5, "asymmetry": 0, "Vzz_axis": "along c"}, "Sn3": {"isomer_shift_mm_per_s": 2.62, "quadrupole_splitting_mm_per_s": -1.24, "Vzz_1e21_V_per_m2": 14.9, "asymmetry": 0, "Vzz_axis": "along c"}, "Sn4": {"isomer_shift_mm_per_s": 2.6, "quadrupole_splitting_mm_per_s": -1.12, "Vzz_1e21_V_per_m2": 13.5, "asymmetry": 0.01, "Vzz_axis": "at right angles to c"}, "Sn5": {"isomer_shift_mm_per_s": 2.61, "quadrupole_splitting_mm_per_s": -1.13, "Vzz_1e21_V_per_m2": 13.6, "asymmetry": 0.02, "Vzz_axis": "at right angles to c"}}, "mean_isomer_shift_mm_per_s": 2.61}, "ground_state": {"method": "r²SCAN", "program": "dft", "energy_above_hull_meV_per_atom": 75, "magnetic_order": "none"}, "notes_on_the_results": {"notes": ["By Löwdin's projections, Sn1's valence shell holds 1.51 s and 2.43 p electrons, of which the p orbital along the axis of Vzz holds 0.69 electrons, and the two across it 0.87 each on average; Sn3's valence shell holds 1.52 s and 2.44 p electrons, of which the p orbital along the axis of Vzz holds 0.69 electrons, and the two across it 0.87 each on average; Sn5's valence shell holds 1.55 s and 2.49 p electrons, of which the p orbital along the axis of Vzz holds 0.71 electrons, and the two across it 0.89 each on average. These counts move charge from anions to cations, so they compare only between sites with like neighbours, and to about 0.03 electron. In our tests an imbalance of under 0.2 electron followed the gradient poorly. In a few test crystals an s electron was worth about +3.6 mm/s of shift, and a p electron −0.4."]}, "run_times": {"this_property": ["r²SCAN single point with electric field gradients (16 atoms, 484 k-points): 13 s on 16 vCPUs (AMD EPYC).", "r²SCAN single point with electric field gradients (16 atoms, 200 k-points): 40 s on 4 vCPUs (Intel Xeon).", "r²SCAN single point (16 atoms, 484 k-points): 26 s on 16 vCPUs (AMD EPYC).", "Together these used 13 vCPU-minutes."]}}